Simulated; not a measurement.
{"film": "amorphous In–Zn oxide (In:Zn = 1:2)", "defect": "one N in place of an O", "series": "N atoms in place of O in amorphous In–Zn oxide (In:Zn = 1:2), from site to site", "method": "Plane-wave PAW DFT in our DFT code, at the one k-point (¼, ¼, ¼) and at the film's own fixed lattice. r²SCAN found the structures, with the middle of a smooth cutoff at 330 eV in the searches and then at 540 eV. HSE06, DD-PBE0 and HISS are single points at those structures, at 510 eV. DD-PBE0 has 1/ε∞ = 0.249 of exact exchange, by the film's calculated ε∞, and HISS is a double range-separated hybrid. An even number of electrons was relaxed without spin, and then tested for a lower magnetic state in r²SCAN, but not in the hybrids. \"HSE06, relaxed\" is no single point, but has each structure converged again in HSE06. At each charge DFT relaxed starting structures about the site. Where a first round of those gave a form of the wanted sort, with an even number of electrons, a learned potential proposed more. The lowest form of that sort was taken, which needn't be the lowest in the cell. Where hops were searched, it then settled, step by step, into any lower minimum that it reaches with its charge kept, either over less than 0.2 eV or, if that minimum is no hop away, by a way no higher than its lowest hop. The film wasn't annealed about it. At −1 it's the ion N³⁻ at the chosen O's site, or within 2.5 Å of it. At 0 that N has one hole, and at +1 it's bonded to a neighbouring O, wherever the two then lie. A lone N with two holes, or one that is bonded to several O, wasn't searched. A single hole counts as trapped if two atoms have at least 0.45 of its spin in r²SCAN, by Hirshfeld's moments. r²SCAN tends to spread a hole, and to distort the film too little about it. It may find none where a hybrid would, and the hybrids' single points may bind one too weakly. That, or a missed form, would make the correlation energy U too low. A formation energy has the Fermi level at the same method's conduction edge, counts N from ½N₂ and O from ½O₂ at rest, and has Kumagai and Oba's correction for a charge's images. A level (q/q′) is the Fermi level at which those charges' lowest forms tie. Unless they say otherwise, levels are counted from the same method's conduction edge in the perfect cell, with its atoms at rest, so a positive one is in the band. The valence edge is that cell's highest filled level, and a level under it means that the holes would rather be in the band. Two charges' forms may lie at different places, and what is calculated from both then includes the energy of that move. The edges are from a 2×2×2 mesh through Γ. Electrons that spread over more than a quarter of the atoms are the band's, and give no value. Atoms' charges and spins, lengths and harmonic wavenumbers are r²SCAN's, the last with all but the defect's own atoms held. A free energy adds the ideal gases, those atoms' modes and an O₂'s spin states, less the chosen O's three modes for each O of the film that those atoms include or replace, and no other change in the film's vibrations or edges. To see whether the glass itself had relaxed, each of r²SCAN's forms was undone and relaxed, which can miss a gain. A form one hop away wasn't, and may include one. It's the end of a hop that was recorded, and others may end lower. In, Ga and Zn count as bonded to O, F or N within 2.65, 2.35 and 2.5 Å, and to Cl within 0.35 more. Two anions are bonded within 2.1 Å, or 2.3 with Cl. A metal's count of O leaves out an added O₂. Its bond to O is broken or made if it passes that length by 0.15 Å on both sides. Coordinates are in Å from the middle of the defect's anions, or from the O that has most of a lone hole, as are a form's distances to the chosen site and to other forms. The film's change leaves out any atom that is added or taken out, with its bonds.", "film's_making": "The film is modelled by 7 cubic, periodic and stoichiometric cells of 156 atoms, with no surface and no hydrogen of their own. A learned potential cooled each from a melt, at 10 K/ps from 1,900 to 700 K, at no pressure. 1 more of this film's cells was dropped for beginning to crystallise. r²SCAN relaxed the cells to zero pressure, though a cube keeps a shear stress of about 1 GPa, and aged them: it put a vacancy (neutral, and +2) or a proton at each O, or a hydride beside each metal atom, relaxed, undid that and relaxed again, and kept any form that was over 0.04 eV lower with no O–O or metal–metal bond. A wider search can still find lower ones. A sputtered or ALD film isn't made so, and its structure may differ.", "known_errors": "At 30 sites of ten such defects in three compositions, r²SCAN's search was repeated with up to twice the starts and other random shakes. Of their 55 forms, 51 kept their energy within 0.05 eV. The other four differed by 0.3 to 0.5 eV (20 to 35% of r²SCAN's mean gap), two each way, so a search can miss a lower form. In cells four times as large, relaxed again in r²SCAN at the lower cutoff and with no new search, 55 formation energies moved by 0.13 eV, and 39 levels by 0.12 (root mean squares; both about 9% of that gap). Those of charged added O, of two holes and of two trapped electrons moved by up to 0.5. At the same structures, 16 r²SCAN levels differed in VASP by 0.04 eV, and 47 formation energies by 0.08 (root mean squares; 3 and 6% of that gap). From each method's conduction edge, 27 two-electron levels of added O, and of N, F or Cl in an O's place, lay on average 0.60 eV higher in r²SCAN than in the RPA with G₀W₀'s edge, and 0.42 higher in HSE06 (20 and 14% of G₀W₀'s gap). DD-PBE0's and HISS's differed from the RPA's by 2 and 4% of it (root mean squares).", "lab_check": "No energy or level of this defect in an amorphous film was compared with a measurement, so those and their trends with composition are unchecked. In crystals, the enthalpies of making Zn₃N₂, GaN and InN from their metals' oxides and N₂, with O₂ given off, were compared with measured ones, at 298 K and with r²SCAN's harmonic modes. HSE06's were 8% too low (0.39 eV for each N; a root mean square), which misses our bar of 0.2 eV, DD-PBE0's 8%, r²SCAN's 6% and HISS's 3%. HSE06's changes between metals were off by 22% of the measured changes, within our bar of 50%. In crystalline ZnO, the (0/−1) level's depth under the conduction edge was compared with a measured optical threshold. HSE06's was 45% too shallow (0.95 eV), which misses our bar of 0.3 eV, r²SCAN's 72%, DD-PBE0's 30% and HISS's 27%, though a threshold can overstate a level's depth. There HSE06 puts most of the neutral form's hole on N, as is observed. The level's change between oxides is unchecked. HSE06's gap of amorphous InGaZnO₄ is 21% under measured ones, and DD-PBE0's and HISS's are 8 to 9% over.", "cell": {"atoms": "In24 Zn48 O84", "side_Å": 12.53, "film's_density_g/cm³": 6.17}, "site": "cell 2, site 96 (In2Zn2), an O that was chosen at random, apart from its cell's others", "that_O_in_the_perfect_film": {"its_metals_(and_how_many_O_each_has)": "Zn at 1.96 Å (4 O), Zn at 2.03 Å (4 O), In at 2.06 Å (5 O), In at 2.46 Å (6 O)", "Bader_charge_e": -1.27, "electron's_potential_energy_over_the_mean_at_O_eV": -0.32, "atoms_within_3.5_Å_of_it_xyz": "O 0.00 0.00 0.00; Zn -1.23 0.39 1.47; Zn 2.01 -0.27 -0.02; In -1.06 -1.04 -1.43; In 0.60 2.39 -0.01; O 0.15 1.83 1.93; O 1.84 -0.88 1.93; O -0.87 0.65 -2.77; Zn 0.15 -1.95 2.37; O -2.86 1.11 0.45; O 2.71 1.53 0.59; O 1.39 2.31 -1.94; O 2.78 -0.65 -1.72; O 0.20 -2.23 -2.57; O -1.38 3.06 -0.78"}, "cell's_gap_eV": {"r²SCAN": 0.82, "HSE06": 1.93, "DD-PBE0": 2.61, "HISS": 2.83, "HSE06, relaxed": 2.02}, "calculated_static_permittivity_in_the_correction": 14.1, "charges": [{"charge": "+1", "starting_structures": "33, of which 1 shared their charge with a band, or had no bond to hold it", "it_is": "N bonded to an O", "bonds": ["O–N at 1.585 Å"], "its_anions": [{"atom": "O", "its_metals_(and_how_many_O_each_has)": "In at 2.18 Å (4 O), In at 2.21 Å (6 O)", "Bader_charge_e": -0.9}, {"atom": "N", "its_metals_(and_how_many_O_each_has)": "Zn at 2.06 Å (3 O), Zn at 2.07 Å (3 O), In at 2.18 Å (4 O), In at 2.37 Å (5 O)", "Bader_charge_e": -0.95}], "from_the_chosen_site_Å": 1.26, "film's_change": {"furthest_move": "O by 1.01 Å", "move_over_0.5_Å": "1 O and 1 Zn", "bonds_broken": "1 In–O and 1 Zn–O", "bonds_made": "1 Zn–O"}, "atoms_within_3.5_Å_xyz": "O -0.28 0.23 -0.71; N 0.28 -0.23 0.71; In -0.71 -1.88 -0.31; In 0.98 2.01 1.05; Zn -0.88 -0.01 2.40; Zn 2.30 -0.64 0.92; In -2.32 1.05 -0.50; O 1.79 1.92 -0.92; O -1.05 2.69 0.39; O -2.69 -1.12 -0.94; O 0.69 -2.60 -1.56; O -2.60 0.70 1.61; Zn 2.56 0.30 -1.83; In 0.12 2.53 -1.97; O 0.52 1.37 2.98; O 3.21 -1.08 -0.67", "its_own_atoms'_wavenumbers_cm⁻¹": [695, 524, 446, 386, 356, 227], "formation_energy_eV": {"r²SCAN": 4.96, "HSE06": 5.0, "DD-PBE0": 5.32, "HISS": 5.56}, "of_which_the_images'_correction_in_r²SCAN_eV": 0.1, "to_add_for_a_free_energy_eV": {"against": "1 bar of N₂ and 0.2 bar of O₂"}}, {"charge": "0", "starting_structures": "8, of which 1 shared their charge with a band, or had no bond to hold it", "its_anions": [{"atom": "N", "its_metals_(and_how_many_O_each_has)": "Zn at 1.96 Å (3 O), Zn at 2.02 Å (3 O), In at 2.10 Å (4 O), In at 2.48 Å (5 O)", "Bader_charge_e": -1.18, "spin": 0.67}], "atoms_with_at_least_0.1_of_the_hole's_spin": [{"atom": "N", "its_metals_(and_how_many_O_each_has)": "Zn at 1.96 Å (3 O), Zn at 2.02 Å (3 O), In at 2.10 Å (4 O), In at 2.48 Å (5 O)", "Bader_charge_e": -1.18, "spin": 0.67, "is_the_defect's_own_atom": true}, {"atom": "O", "its_metals_(and_how_many_O_each_has)": "In at 2.20 Å (4 O), In at 2.25 Å (6 O), In at 2.31 Å (6 O), In at 2.44 Å (6 O)", "Bader_charge_e": -1.26, "spin": 0.11, "from_the_first_Å": 2.87, "is_the_defect's_own_atom": false}], "from_the_chosen_site_Å": 0.02, "film's_change": {"furthest_move": "O by 0.11 Å"}, "atoms_within_3.5_Å_xyz": "N 0.00 0.00 0.00; Zn -1.27 0.43 1.44; Zn 2.00 -0.22 -0.07; In -1.08 -1.14 -1.39; In 0.60 2.40 0.01; O 0.14 1.87 1.96; O 1.78 -0.86 1.90; O -0.86 0.63 -2.66; Zn 0.10 -1.93 2.36; O -2.92 1.14 0.47; O 2.72 1.55 0.60; O 1.39 2.32 -1.93; O 2.79 -0.66 -1.74; O -1.40 3.06 -0.76; O 0.16 -2.29 -2.59", "formation_energy_eV": {"r²SCAN": 4.45, "HSE06": 4.56, "DD-PBE0": 4.57, "HISS": 4.66, "HSE06, relaxed": 4.55}}, {"charge": "−1", "starting_structures": "25", "it_is": "a nitride ion", "its_anions": [{"atom": "N", "its_metals_(and_how_many_O_each_has)": "Zn at 1.91 Å (3 O), Zn at 1.97 Å (3 O), In at 2.05 Å (4 O), In at 2.30 Å (5 O)", "Bader_charge_e": -1.49}], "from_the_chosen_site_Å": 0.07, "film's_change": {"furthest_move": "In by 0.13 Å"}, "atoms_within_3.5_Å_xyz": "N 0.00 0.00 0.00; Zn -1.22 0.31 1.44; Zn 1.94 -0.31 -0.06; In -1.01 -1.07 -1.42; In 0.52 2.24 -0.08; O 0.15 1.86 1.96; O 1.87 -0.92 1.96; Zn 0.13 -1.93 2.23; O -0.91 0.62 -2.89; O -2.91 1.09 0.42; O 2.73 1.49 0.55; O 1.38 2.29 -2.02; O 2.79 -0.69 -1.75; O -1.44 3.03 -0.84", "its_own_atoms'_wavenumbers_cm⁻¹": [670, 606, 327], "highest_filled_Kohn–Sham_level,_where_it's_over_the_valence_edge_and_lies_at_the_defect,_from_the_conduction_edge_eV": {"r²SCAN": -0.52, "HSE06": -1.4, "DD-PBE0": -2.07, "HISS": -2.14, "HSE06, relaxed": -1.44}, "formation_energy_eV": {"r²SCAN": 4.11, "HSE06": 3.9, "DD-PBE0": 3.61, "HISS": 3.72, "HSE06, relaxed": 3.86}, "of_which_the_images'_correction_in_r²SCAN_eV": 0.12, "to_add_for_a_free_energy_eV": {"against": "1 bar of N₂ and 0.2 bar of O₂", "100 °C": -0.05}}], "between_the_charges'_forms_in_r²SCAN_Å": {"+1 and 0": 1.3, "+1 and −1": 1.3, "0 and −1": 0.1}, "levels_from_the_conduction_edge_eV": {"(+1/−1)": {"r²SCAN": -0.43, "HSE06": -0.55, "DD-PBE0": -0.86, "HISS": -0.92}, "(+1/0)": {"r²SCAN": -0.51, "HSE06": -0.45, "DD-PBE0": -0.76, "HISS": -0.9}, "(0/−1)": {"r²SCAN": -0.35, "HSE06": -0.66, "DD-PBE0": -0.96, "HISS": -0.94, "HSE06, relaxed": -0.69}}, "those_levels_over_the_valence_edge_eV": {"(+1/−1)": {"r²SCAN": 0.39, "HSE06": 1.38, "DD-PBE0": 1.76, "HISS": 1.91}, "(+1/0)": {"r²SCAN": 0.31, "HSE06": 1.49, "DD-PBE0": 1.86, "HISS": 1.94}, "(0/−1)": {"r²SCAN": 0.47, "HSE06": 1.27, "DD-PBE0": 1.66, "HISS": 1.89, "HSE06, relaxed": 1.33}}, "correlation_energy_U,_the_second_electron's_level_less_the_first's_eV": {"r²SCAN": 0.16, "HSE06": -0.22, "DD-PBE0": -0.2, "HISS": -0.05}, "stablest_of_these_charges_at_the_conduction_edge,_before_any_hop": {"r²SCAN": "−1", "HSE06": "−1", "DD-PBE0": "−1", "HISS": "−1"}, "those_methods_agree_on_it": true, "formation_energy_of_this_site's_bare_vacancy,_before_any_settling_elsewhere,_by_charge_eV": {"+2": {"r²SCAN": 4.25, "HSE06": 4.3, "DD-PBE0": 4.92, "HISS": 5.34, "HSE06, relaxed": 4.32}, "0": {"r²SCAN": 2.59, "HSE06": 2.31, "DD-PBE0": 2.33, "HISS": 2.77, "HSE06, relaxed": 2.31}}, "energy_of_filling_it_from_½N₂,_with_electrons_at_the_conduction_edge_eV": {"from charge 0 to −1": {"r²SCAN": 1.52, "HSE06": 1.59, "DD-PBE0": 1.28, "HISS": 0.94, "HSE06, relaxed": 1.55}, "from charge +2 to −1": {"r²SCAN": -0.14, "HSE06": -0.4, "DD-PBE0": -1.31, "HISS": -1.63, "HSE06, relaxed": -0.46}}, "notes": ["At charge +1, relaxing in HSE06 led to another structure, with a move of 0.6 Å, so that has no value."], "note_on_the_runs": "A run of rough relaxations has up to four, with the time of all and the steps of the longest.", "run_times": ["rough r²SCAN relaxations of a search, in our DFT code, 27 runs (156 atoms): 44 to 1,845 s each on 4 vCPUs (AMD EPYC, Intel Xeon).", "relaxations with a learned potential, and not DFT, 2 runs (156 atoms): 5 to 7 s each on one shared H100.", "r²SCAN relaxation and single point, in our DFT code, 4 runs (156 atoms): 129 to 641 s each on 8 vCPUs (AMD EPYC, Intel Xeon).", "single points in HSE06, DD-PBE0, HISS, with the search for lower states, in our DFT code, 4 runs (156 atoms): 39 to 92 s each on one H100.", "HSE06 relaxation and single point, in our DFT code, 4 runs (156 atoms): 25 to 59 s each on one H100.", "r²SCAN force constants by finite differences, in our DFT code, 3 runs (156 atoms): 384 to 682 s each on 8 vCPUs (AMD EPYC, Intel Xeon).", "the molecule N₂ in each method, with its modes, in our DFT code (2 atoms): 270 s on 8 vCPUs (AMD EPYC).", "the molecule O₂ in each method, in our DFT code (2 atoms): 65 s on one H200.", "rough r²SCAN relaxations of a search, in our DFT code (156 atoms): 37 s on 8 vCPUs (AMD EPYC).", "single points in r²SCAN, HSE06, DD-PBE0, HISS, with the search for lower states, in our DFT code (156 atoms): 104 s on one H100.", "single points in HSE06, with the search for lower states, in our DFT code (156 atoms): 34 s on one H100."]}